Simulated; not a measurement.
{"formula": "Fe5Si3", "space_group": "P6_3/mcm", "property": "dilute substitutional solute", "of": {"solute": "B", "on_the_site_of": "Si"}, "method": {"name": "r²SCAN supercell, relaxed in a fixed cell and corrected for its strain", "program": "dft", "known_error": "In pure non-magnetic metals, plain r²SCAN missed 22 measured heats of solution by 0.13 eV on average and up to 0.5, 32 changes of volume by 0.6 Å³ and up to 3.8, with transition metals' the worst, and 18 bindings with a vacancy by 0.07 eV and up to 0.2, and all three heats at saturation were 0.3 to 0.7 eV too high; no compound was checked; no magnet was checked in this functional."}, "notes": ["One atom of B took the place of one of Si in an antiferromagnetic supercell of 64 atoms that repeats every 8.2 Å, and the atoms were relaxed in the fixed cell. Each of two unlike sites was calculated.", "The remaining notes are on the crystal's structure and ground state.", "r²SCAN puts the magnetic metals Cr, Fe and Co too low in energy beside many of their compounds, so one that has been made can seem unstable, most of all where that element is among its competing phases.", "r²SCAN can give a metal moments that are too large, or that the real one lacks, and can choose the wrong order."], "caution": "Some of these results are doubtful; see the notes after them.", "values": {"heat_of_solution_from_its_element_eV": null, "heat_of_solution_at_saturation_eV": null, "change_of_volume_Å3_per_solute_atom": null}, "structure": {"cell": {"a": 6.72, "c": 4.671}, "sites": [["Fe", "4d", "1/3", "2/3", 0], ["Fe", "6g", 0.2343, 0, 0.25], ["Si", "6g", 0.6011, 0, 0.25]], "relaxed_in": "r²SCAN", "starting_structure": "a measured one from the Crystallography Open Database"}, "ground_state": {"method": "r²SCAN", "program": "dft", "energy_above_hull_meV_per_atom": 6, "magnetic_order": "antiferromagnetic"}, "notes_on_the_results": {"notes": ["With the B on Si, a check fails. The crystal itself has a lower form, into which the defect lets it relax. With the atom put back, the supercell of 64 atoms relaxes to 3 meV per atom under the crystal, or 0.22 eV in all. There Fe has moved furthest, by 0.19 Å, and to within 0.1 Å the space group is Pmn2_1. In a metal, so small a gain may come from the sampling of k-points. So the numbers below are only as calculated, and none counts as a value.", "Its heat of solution on Si is 0.40 eV, counted from α-rhombohedral B (space group R-3m). That is for the growth of the host that favours the solute most, with a chemical potential, counted from the element at 0 K, of −0.39 eV for Si, in equilibrium with solid Fe₃Si from our own calculations and solid FeSi from the Materials Project. The heat would be 0.54 eV on Si. At saturation the heat on Si is 1.06 eV, with chemical potentials, counted from the elements at 0 K, of −0.66 eV for B and −0.39 eV for Si, in equilibrium with solid Fe₃Si from our own calculations, solid FeSi from the Materials Project and solid Fe₆Si₂B (structure by analogy). That heat depends on how stable solid Fe₃Si and solid Fe₆Si₂B really are, for which only a predicted structure was used. The higher the heat at saturation, the less dissolves there. The other elements' sites weren't calculated, and may be cheaper.", "With the B on Si, relaxing moves the nearest atoms: 9 Fe by 0.11 Å inwards on average; 2 Si by 0.06 Å outwards. The B stays on the site, and as nearest neighbours has 9 Fe at 2.21 to 2.49 Å and 2 Si at 2.74 Å. By the cell's stress and the host's bulk modulus, each atom of B would shrink the crystal by 5.2 Å³, or 46% of a mean atom's volume. For the fixed cell's strain, 0.01 eV has been taken off its energy there. The solute is set against the supercell relaxed without it, which lies 0.05 eV under the undistorted crystal. The B has a moment of 0.20 μB. A real solute's may fluctuate or be screened, which this calculation can't show, and its size and heat depend on it. The cell has a net moment of 1.66 μB, against the solute's.", "No site between the atoms was calculated, and B usually prefers one in a metal. Each cell was relaxed again after the B had been pushed 0.3 Å off its place, so that no symmetry could hold it. That gained no more than 0.02 eV. A lower form may still have been missed. Zero-point motion and the entropy of vibrations are left out.", "The remaining notes are on the crystal's structure and ground state.", "In its magnetic order, a distortion strains the crystal by up to 1.2% and shifts atoms by up to 0.09 Å, which is averaged out in the structure that is given."]}, "run_times": {"this_property": ["Choice of a supercell: 1 s on 16 vCPUs (AMD EPYC).", "r²SCAN single point, 7 runs (spin-polarised): from 49 s (32 atoms, 490 k-points) to 7.5 min (64 atoms, 245 k-points) on 16 vCPUs (AMD EPYC), summing to 26 min.", "r²SCAN relaxation in a fixed cell, 6 runs (64 atoms, 24 k-points, spin-polarised): from 2.1 min (6 steps) to 5.1 min (12 steps) on 16 vCPUs (AMD EPYC), summing to 19 min.", "Together these used 12 vCPU-hours.", "Its runs, timed or not, include those on the perfect crystal, but not any shared ones behind its elements' energies and its competing phases."]}}